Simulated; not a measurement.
{"formula": "K2Pt(PO4)2", "space_group": "P-3", "property": "band gap", "method": {"name": "HSE06, without phonons or spin–orbit coupling, but for the values that name the coupling", "program": "dft", "known_error": "We have no test on such crystals, and in our tests on nine compounds of Pd, Pt or Ir without moments, none an oxide, fluoride or chloride, HSE06 missed the measured gap by 0.3 eV on average, either way."}, "notes": ["If this gap lies between the filled and the empty d levels of Pt, excitations within that shell can absorb light far below it.", "HSE06's band edges were sought on its k-mesh, at points where the ground state's bands lie at or near their edges, and where its own levels pointed to a narrower gap. So a place that symmetry doesn't fix is usually taken from those bands, and is only rough.", "The change that spin–orbit coupling makes to the gap is from HSE06 made self-consistent with it.", "Coordinates of k are in the reciprocal axes of the conventional cell."], "structure": {"cell": {"a": 4.865, "c": 9.164}, "sites": [["K", "2d", "1/3", "2/3", 0.3597], ["Pt", "1a", 0, 0, 0], ["P", "2d", "1/3", "2/3", 0.818], ["O", "2d", "1/3", "2/3", 0.6521], ["O", "6g", 0.0446, 0.3496, 0.8696]], "relaxed_in": "r²SCAN", "starting_structure": "a calculated one, made by putting other elements into a structure from the Materials Project or the Crystallography Open Database and relaxing it with the learned potential PET-OMat"}, "values": {"band_gap_eV": 4.14, "gap_type": "indirect, but nearly direct", "valence_top_at": "L", "conduction_bottom_at": "near k = (0.24, −0.09, 0.37)", "least_direct_gap_eV": 4.15, "least_direct_gap_at": "L", "band_gap_with_spin_orbit_eV": 4.15, "gap_type_with_spin_orbit": "direct, or nearly so", "least_direct_gap_with_spin_orbit_eV": 4.15}, "ground_state": {"method": "r²SCAN", "program": "dft", "energy_above_hull_meV_per_atom": 21, "band_gap_eV": 2.75, "band_gap_with_spin_orbit_eV": 2.73, "magnetic_order": "none"}, "run_times": {"this_property": ["HSE06 single point with band energies, 2 runs (13 atoms): 11 s (32 k-points, bands at 1 k-point) and 23 s (75 k-points, bands at 4 k-points) on 16 vCPUs (Intel Xeon).", "HSE06+SOC single point with band energies (13 atoms, 32 k-points, bands at 1 k-point): 2.3 min on 16 vCPUs (Intel Xeon).", "Together these used 45 vCPU-minutes."]}}